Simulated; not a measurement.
{"formula": "HfTaIr", "space_group": "Pmmn", "property": "plasma frequency and Fermi velocity", "method": {"name": "r²SCAN", "program": "The DFT code and BoltzTraP2 26.3.1", "known_error": "In our tests on 28 metals, its plasma frequencies missed the measured ones by 13% in the median and were mostly too high, most of all in the magnets Fe and FeSn, at 1.7 and 2.6 times the measured."}, "notes": ["BoltzTraP2 interpolated the bands from 15225 irreducible k-points. The sums over the Fermi surface are at 300 K, without spin–orbit coupling. The plasma frequency is Drude's, unscreened. All electrons are taken to have one mean free path λ, which isn't calculated. Correlations that make electrons heavier are left out."], "values": {"plasma_frequency_eV": 4.32, "rms_fermi_velocity_1e5_m_per_s": 4.41, "resistivity_times_mean_free_path_1e-16_ohm_m2": 12.5, "lowest_plasma_frequency_eV": 2.82, "highest_plasma_frequency_eV": 5.3, "resistivity_times_mean_free_path_along_best_axis_1e-16_ohm_m2": 8.73, "resistivity_times_mean_free_path_along_worst_axis_1e-16_ohm_m2": 25.1}, "structure": {"origin_choice": 2, "cell": {"a": 3.221, "b": 4.436, "c": 7.62}, "sites": [["Hf", "2a", 0.25, 0.25, 0.1452], ["Ta", "2b", 0.25, 0.75, 0.4923], ["Ir", "2a", 0.25, 0.25, 0.7852]], "relaxed_in": "r²SCAN", "starting_structure": "a calculated one from the Alexandria database"}, "ground_state": {"method": "r²SCAN", "program": "dft", "energy_above_hull_meV_per_atom": 95, "magnetic_order": "none"}, "notes_on_the_results": {"notes": ["The plasma frequency is 5.30 eV along a, 4.46 along b and 2.82 along c, with a root mean square of 4.32. On their own k-mesh, these sums have 0.67 states per eV and atom at the Fermi level.", "The resistivity times λ is 8.73 × 10⁻¹⁶ Ω m² along a, 11.8 along b and 25.1 along c, with a harmonic mean of 12.5."]}, "run_times": {"this_property": ["r²SCAN single point with band energies (6 atoms, 420 k-points, bands at 135 k-points): 24 s on 4 vCPUs (Intel Xeon).", "r²SCAN single point with band energies, 21 runs (6 atoms, 420 k-points): from 5 s (bands at 318 k-points) to 35 s (bands at 1,692 k-points) on 16 vCPUs, summing to 6.1 min.", "BoltzTraP2, band interpolation and Boltzmann transport, 4 runs (6 atoms, 6 bands): from 7 s (135 irreducible k-points) to 35 s (2,079 irreducible k-points) on 4 vCPUs (AMD EPYC), summing to 61 s.", "BoltzTraP2, band interpolation and Boltzmann transport, 2 runs (6 atoms, 6 bands): 1.8 min (5,535 irreducible k-points) and 20 min (15,225 irreducible k-points) on 32 vCPUs.", "Together these used 13 vCPU-hours."]}}